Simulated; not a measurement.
{"formula": "MnSbF2", "space_group": "R-3m", "property": "electric field gradients and quadrupole couplings", "method": {"name": "r²SCAN+U+rVV10 (U = 1.7 eV on Mn)", "program": "dft", "known_error": "In our tests on 74 crystals, none a known magnet or with a U, 83 quadrupole couplings lay typically 10% from the measured ones, but small ones can be far off, and in four salts with nearly degenerate d orbitals Fe's Mössbauer splittings were mostly 1.6 to 3 times too large."}, "notes": ["Spin–orbit coupling is left out, which can move the gradients at and beside Sb. In our tests it moved some heavy elements' by next to nothing, and Bi's in Bi₂Se₃ by over half.", "The gradients are those of the magnetic state, whose order, uneven filling of the orbitals or slight distortion can give a site a gradient or an asymmetry that the structure's symmetry forbids.", "The remaining notes are on the crystal's structure and ground state.", "r²SCAN+U+rVV10 can choose the wrong magnetic order, or give one to a crystal that really has none."], "caution": "Some of these results are doubtful; see the notes after them.", "structure": {"cell": {"a": 3.224, "c": 26.489}, "sites": [["Mn", "3a", 0, 0, 0], ["Sb", "3b", 0, 0, 0.5], ["F", "6c", 0, 0, 0.3709]], "relaxed_in": "r²SCAN+U+rVV10 (U = 1.7 eV on Mn)", "starting_structure": "a calculated one from the Alexandria database"}, "values": {"sites": null}, "ground_state": {"method": "r²SCAN+U+rVV10", "program": "dft", "energy_above_hull_meV_per_atom": 315, "magnetic_order": "ferromagnetic", "kind_of_order_is_decided_in_this_method": false}, "notes_on_the_results": {"notes": ["The gradients are for atoms at rest. Vzz is the tensor's principal value of largest size, in 10²¹ V/m², and η its asymmetry. C_Q is the size of eQVzz/h, for ¹²¹Sb, which has spin 5/2 and Q = −543 mb (Stone, IAEA, INDC(NDS)-0833, 2021). None is given as a value, since a gradient at Sb didn't settle.", "The gradient at Sb didn't settle, since its Vzz of about −12.41 changes by 3.94 on a coarser mesh of k-points.", "Vzz at other sites: Mn +3.84, F −2.82.", "At another element's site that isn't called unsure, a coarser mesh of k-points may change the gradient by up to a quarter, or by 0.04 × 10²¹ V/m² where it is small.", "The remaining notes are on the crystal's structure and ground state.", "The magnetic order is undecided, since the lowest states are too close to rank with confidence.", "The electrons with a U may settle in several states, and this is the lowest that a search found in this cell.", "The crystal comes out as a metal with its U, which suits insulators: a U favours moments, and an order of charges or orbitals that would open a gap can be missed."]}, "run_times": {"this_property": ["r²SCAN+U+rVV10 single point with electric field gradients, 2 runs (4 atoms, spin-polarised): 53 s (5,488 k-points) and 2.1 min (15,125 k-points) on 16 vCPUs (AMD EPYC)."]}}